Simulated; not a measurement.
{"material": "amorphous Ti₀.₇Ta₀.₃O₁.₅₆N₀.₃₉ on GaN", "family": "amorphous insulators on GaN and silicon carbide", "design": {"channel": "GaN", "host": "Ti", "guest": "Ta", "share": 0.3, "nitrogen": 0.2}, "what": "one cell of amorphous Ti₀.₇Ta₀.₃O₁.₅₆N₀.₃₉", "formula": "Ta11Ti26N15O57", "method": "Quenched from the melt with the learned potential PET-MAD, which also gave the vibrations, and relaxed with its cell in r²SCAN (our DFT code). The gap with vibrations is from one snapshot, so its difference from the gap at rest is noisy. A gap is at Γ. It passes over one filled level for every 20 anions, and up to as many empty ones that are spread over fewer than ten atoms. The number of empty levels that are passed over is 0 in r²SCAN, 0 in HSE06, and in dielectric-dependent PBE0 0 at rest and 1 in the snapshot. So those four gaps may not all end on the same level. With no empty level passed over in each, and the same filled ones, the gaps would be 2.69, 3.65, 4.10 and 3.62 eV. Our DFT code is version 0.2.0, and VASP is version 6.6.1, in our patched build r10. PET-MAD gives forces in two ways, as the gradient of its energy and by a quicker direct prediction, which needn't agree with it. This cell was quenched with the gradient, and the glasses in the method's own check against measurements with the direct forces. The optical permittivity is from r²SCAN in VASP.", "check_against_measurements": {"summary": "Barriers for holes were compared with 18 photoemission values from three groups, mostly of simple oxides on GaN. A change of insulator within one group's values was 0.63 eV off, against 1.03 eV for predicting no change, but among the metal oxides alone it was hardly better than predicting no change. Barriers for electrons failed the same check (1.6 eV off, no better than no change), and oxynitrides, the interface's own dipole and the other properties are unchecked.", "properties": {"barrier for holes": {"bar": "missed, with an error in a change of 0.63 eV, where 0.5 was allowed and predicting no change gives 1.03", "least_change_taken_as_resolved": "0.65 eV"}}, "failed": {"barrier for electrons": "an error in a change of 1.63 eV, against a bar of 0.50 and 1.60 for predicting no change"}}, "known_limit": "Against 12 measured cases on GaN and SiC, ten of this method's conduction edges were within about 0.8 eV, as often high as low. MgO's was about 3 eV too low, and that of an oxide of Al and Ti 1.5 eV too high. So a change in the barrier for electrons between insulators was no better than predicting none.", "caveats": ["By our own rule, a cell is partly crystallised if its cations' strongest Bragg peak is over half a perfect crystal's. Glassy ones have 0.15 to 0.4 of it, and some lie between.", "The hybrid's gaps of these glasses can miss those of real films by about 2 eV either way. Silica's is 9.9 eV against a measured 8.9 (Afanas'ev and Stesmans, 2000), and MgO's barriers on GaN are 2.3 eV for holes and 0.1 for electrons, against a measured 1.2 and 2.8 (Supardan and colleagues, 2019)."], "quench_ps": 14.1, "partly_crystallised": false, "density_g_cm3": 4.371, "optical_permittivity_zz": 4.681, "gap_ev": {"r2scan": 2.685, "hse06": 3.649, "dielectric_dependent_pbe0": 4.099, "dielectric_dependent_pbe0_with_vibrations": 3.704}, "cations": {"Ta": {"anions_around": 5.455, "median_bond_angstrom": 1.969}, "Ti": {"anions_around": 4.923, "median_bond_angstrom": 1.892}}, "largest_force_left_ev_angstrom": 0.022, "structure_from_learned_potential": {"lattice_angstrom": [[11.9, 0.0, 0.0], [0.0, 11.9, 0.0], [0.0, 0.0, 11.9]], "sites_fractional": [["Ti", 0.5741, 0.2887, 0.3536], ["O", 0.5833, 0.1749, 0.475], ["N", 0.3217, 0.5951, 0.0236], ["Ti", 0.2324, 0.8574, 0.1836], ["Ti", 0.2082, 0.126, 0.7358], ["Ti", 0.7026, 0.2908, 0.0931], ["O", 0.7722, 0.5773, 0.8627], ["Ti", 0.9797, 0.4887, 0.3482], ["Ti", 0.4079, 0.2026, 0.5563], ["O", 0.6572, 0.4327, 0.0521], ["Ta", 0.0325, 0.7625, 0.0744], ["N", 0.0815, 0.8553, 0.2231], ["O", 0.8979, 0.1281, 0.7491], ["Ta", 0.6491, 0.1282, 0.6157], ["Ti", 0.449, 0.2445, 0.9744], ["Ta", 0.6603, 0.0559, 0.9185], ["Ti", 0.8144, 0.7115, 0.2763], ["O", 0.3004, 1.0, 0.2192], ["Ti", 0.4314, 0.0418, 0.802], ["O", 0.368, 0.1713, 0.8579], ["O", 0.722, 0.7116, 0.4262], ["O", 0.1326, 0.0184, 0.3908], ["O", 0.9581, 0.9101, 0.0383], ["Ti", 0.3263, 0.2995, 0.1806], ["O", 0.9862, 0.4374, 0.4952], ["O", 0.771, 0.0747, 0.031], ["Ta", 0.0961, 0.3879, 0.8328], ["O", 0.6852, 0.7798, 0.218], ["O", 0.7572, 0.9348, 0.8659], ["N", 0.6097, 0.5316, 0.7244], ["N", 0.5082, 0.3729, 0.8519], ["O", 0.3832, 0.7665, 0.8511], ["O", 0.0111, 0.7272, 0.9158], ["O", 0.6058, 0.2067, 0.9954], ["Ti", 0.9162, 0.0431, 0.0866], ["O", 0.4396, 0.3192, 0.2945], ["O", 0.2767, 0.2103, 0.6333], ["N", 0.1972, 0.8043, 0.0391], ["O", 0.655, 0.2509, 0.2321], ["Ti", 0.3062, 0.8189, 0.7259], ["O", 0.5242, 0.5914, 0.9211], ["O", 0.0016, 0.3855, 0.2361], ["N", 0.0867, 0.5943, 0.3527], ["Ti", 0.2534, 0.0936, 0.3369], ["Ti", 0.9541, 0.0125, 0.6561], ["O", 0.8303, 0.5541, 0.3341], ["N", 0.8968, 0.8117, 0.3624], ["O", 0.1652, 0.7615, 0.7174], ["O", 0.4888, 0.1179, 0.6648], ["Ta", 0.7506, 0.6298, 0.7152], ["O", 0.5446, 0.9928, 0.216], ["O", 0.7761, 0.7795, 0.6299], ["Ta", 0.65, 0.467, 0.8937], ["O", 0.6346, 0.7419, 0.7684], ["O", 0.9265, 0.6363, 0.7055], ["Ti", 0.4905, 0.4291, 0.7025], ["N", 0.3019, 0.9804, 0.7532], ["O", 0.2298, 0.4435, 0.9002], ["O", 0.6851, 0.9351, 0.3974], ["O", 0.916, 0.0349, 0.2416], ["N", 0.3895, 0.5347, 0.7533], ["O", 0.9573, 0.8822, 0.7357], ["Ti", 0.3936, 0.4929, 0.916], ["N", 0.7897, 0.5252, 0.5885], ["O", 0.8502, 0.2888, 0.0974], ["O", 0.3938, 0.3749, 0.0395], ["O", 0.1798, 0.3336, 0.0973], ["O", 0.1326, 0.2338, 0.8174], ["Ti", 0.5923, 0.8672, 0.299], ["Ti", 0.3376, 0.7479, 0.0022], ["Ti", 0.821, 0.2579, 0.752], ["Ti", 0.4352, 0.0127, 0.1191], ["N", 0.3917, 0.1727, 0.1067], ["O", 0.2254, 0.226, 0.2778], ["Ta", 0.0159, 0.311, 0.0939], ["Ti", 0.0207, 0.7474, 0.7685], ["O", 0.1015, 0.6067, 0.0992], ["Ta", 0.2381, 0.5942, 0.3173], ["O", 0.5589, 0.5915, 0.5076], ["Ta", 0.7963, 0.866, 0.4884], ["O", 0.4023, 0.8568, 0.0958], ["O", 0.9047, 0.7029, 0.153], ["O", 0.6772, 0.1479, 0.7894], ["Ta", 0.9975, 0.9423, 0.3396], ["O", 0.4603, 0.3432, 0.5685], ["O", 0.7484, 0.2532, 0.6167], ["Ti", 0.4896, 0.6576, 0.7659], ["O", 0.3269, 0.6, 0.4482], ["N", 0.9283, 0.969, 0.5029], ["O", 0.5659, 0.9577, 0.7813], ["O", 0.0954, 0.4969, 0.712], ["O", 0.6497, 0.4136, 0.3967], ["O", 0.2709, 0.4772, 0.2148], ["O", 0.0988, 0.0592, 0.6581], ["Ti", 0.445, 0.6909, 0.4923], ["O", 0.5044, 0.0221, 0.9646], ["O", 0.0217, 0.1515, 0.0612], ["O", 0.9393, 0.3608, 0.7291], ["Ti", 0.6947, 0.8866, 0.7369], ["Ti", 0.1997, 0.5003, 0.062], ["Ta", 0.708, 0.551, 0.4563], ["N", 0.4168, 0.7523, 0.636], ["N", 0.0136, 0.4077, 0.9662], ["O", 0.7501, 0.3457, 0.8605], ["O", 0.2826, 0.7307, 0.2568], ["O", 0.4872, 0.7938, 0.3855], ["N", 0.7273, 0.9909, 0.6104], ["O", 0.3635, 0.1183, 0.4372], ["Ti", 0.9601, 0.4848, 0.6353]]}, "structure_after_r2scan": {"lattice_angstrom": [[12.012, 0.26, -0.045], [0.26, 11.716, 0.024], [-0.045, 0.024, 11.768]], "sites_fractional": [["Ti", 0.5888, 0.284, 0.3459], ["O", 0.5907, 0.1771, 0.47], ["N", 0.3215, 0.6022, 0.0233], ["Ti", 0.2205, 0.8669, 0.1882], ["Ti", 0.1998, 0.1205, 0.719], ["Ti", 0.7186, 0.2651, 0.0866], ["O", 0.7696, 0.565, 0.8702], ["Ti", 0.9823, 0.4897, 0.3493], ["Ti", 0.4034, 0.2002, 0.5488], ["O", 0.6656, 0.4154, 0.0614], ["Ta", 0.0247, 0.781, 0.072], ["N", 0.0721, 0.8573, 0.2248], ["O", 0.8935, 0.1226, 0.7621], ["Ta", 0.6497, 0.1291, 0.6158], ["Ti", 0.4469, 0.2463, 0.9743], ["Ta", 0.6554, 0.0552, 0.9199], ["Ti", 0.813, 0.7183, 0.2677], ["O", 0.2945, 0.0051, 0.2185], ["Ti", 0.4307, 0.0421, 0.7961], ["O", 0.376, 0.1765, 0.85], ["O", 0.7178, 0.7178, 0.4181], ["O", 0.1286, 0.0216, 0.3899], ["O", 0.9525, 0.929, 0.0368], ["Ti", 0.3307, 0.3031, 0.1855], ["O", 0.9862, 0.4241, 0.4921], ["O", 0.7708, 0.0946, 0.0256], ["Ta", 0.1006, 0.3888, 0.8322], ["O", 0.6801, 0.7854, 0.2099], ["O", 0.7556, 0.9299, 0.875], ["N", 0.611, 0.528, 0.7242], ["N", 0.512, 0.3718, 0.8574], ["O", 0.381, 0.7703, 0.8508], ["O", 0.0148, 0.7286, 0.9136], ["O", 0.5968, 0.2021, 0.0006], ["Ti", 0.921, 0.0726, 0.0879], ["O", 0.4518, 0.3163, 0.2941], ["O", 0.2665, 0.2032, 0.6118], ["N", 0.1892, 0.8192, 0.0394], ["O", 0.6718, 0.2329, 0.227], ["Ti", 0.3032, 0.818, 0.7217], ["O", 0.5277, 0.5882, 0.928], ["O", 0.0066, 0.3896, 0.2334], ["N", 0.0858, 0.5948, 0.3642], ["Ti", 0.2519, 0.0953, 0.3419], ["Ti", 0.9427, 0.0081, 0.6564], ["O", 0.8344, 0.5599, 0.3288], ["N", 0.8889, 0.8206, 0.3559], ["O", 0.1667, 0.7568, 0.717], ["O", 0.4878, 0.1126, 0.6544], ["Ta", 0.748, 0.6224, 0.7207], ["O", 0.5386, 0.9936, 0.2192], ["O", 0.7672, 0.7728, 0.6271], ["Ta", 0.6494, 0.4629, 0.9072], ["O", 0.6364, 0.7386, 0.7766], ["O", 0.9198, 0.6296, 0.7117], ["Ti", 0.4936, 0.4266, 0.7059], ["N", 0.3008, 0.9826, 0.7467], ["O", 0.2302, 0.4476, 0.9009], ["O", 0.673, 0.942, 0.4067], ["O", 0.9141, 0.0527, 0.2436], ["N", 0.3927, 0.5383, 0.7549], ["O", 0.9522, 0.8712, 0.729], ["Ti", 0.3922, 0.4955, 0.9183], ["N", 0.7909, 0.5243, 0.584], ["O", 0.8705, 0.2581, 0.1034], ["O", 0.3952, 0.3804, 0.0441], ["O", 0.1866, 0.3369, 0.0979], ["O", 0.1398, 0.2328, 0.8123], ["Ti", 0.5896, 0.8665, 0.3035], ["Ti", 0.3297, 0.7573, 0.0022], ["Ti", 0.8228, 0.2585, 0.7566], ["Ti", 0.4301, 0.0114, 0.1193], ["N", 0.3868, 0.1735, 0.1049], ["O", 0.2335, 0.2359, 0.2896], ["Ta", 0.028, 0.3103, 0.0937], ["Ti", 0.0228, 0.7358, 0.7646], ["O", 0.1065, 0.6148, 0.1066], ["Ta", 0.2348, 0.5989, 0.321], ["O", 0.5635, 0.5922, 0.5], ["Ta", 0.7898, 0.8656, 0.4874], ["O", 0.3993, 0.8551, 0.0979], ["O", 0.9024, 0.7111, 0.1434], ["O", 0.6649, 0.1474, 0.7902], ["Ta", 0.9917, 0.9525, 0.3424], ["O", 0.4565, 0.3392, 0.5761], ["O", 0.7435, 0.2543, 0.6219], ["Ti", 0.4935, 0.6589, 0.7693], ["O", 0.3277, 0.6, 0.45], ["N", 0.9232, 0.9684, 0.5009], ["O", 0.5684, 0.9555, 0.7769], ["O", 0.0909, 0.4967, 0.7088], ["O", 0.6612, 0.4111, 0.3875], ["O", 0.2753, 0.4798, 0.22], ["O", 0.0863, 0.0552, 0.6529], ["Ti", 0.4442, 0.6901, 0.4889], ["O", 0.5029, 0.0164, 0.9634], ["O", 0.0496, 0.1466, 0.0667], ["O", 0.9389, 0.3567, 0.7283], ["Ti", 0.6989, 0.8828, 0.7416], ["Ti", 0.2033, 0.5074, 0.067], ["Ta", 0.7116, 0.5507, 0.448], ["N", 0.4203, 0.7518, 0.6363], ["N", 0.0115, 0.4045, 0.9626], ["O", 0.7527, 0.3322, 0.8749], ["O", 0.2754, 0.7383, 0.2632], ["O", 0.4808, 0.795, 0.3819], ["N", 0.7402, 0.9918, 0.6183], ["O", 0.373, 0.1032, 0.4311], ["Ti", 0.9559, 0.4789, 0.6307]]}, "run_times": ["r²SCAN and HSE06 on the channel's crystal in our DFT code (4 atoms): 11 s on 16 vCPUs (Intel Xeon).", "melt and quench of the insulator on the channel with PET-MAD, 10 runs (286 atoms): 1,251 to 1,834 s each on 16 vCPUs (AMD EPYC).", "r²SCAN relaxation of the stack in our DFT code, 10 runs (376 atoms): 429 to 1,121 s each on 16 vCPUs (AMD EPYC).", "melt, quench and vibrations of the glass with PET-MAD, on its energy's gradient, 6 runs (109 atoms): 3,675 to 4,419 s each on 4 vCPUs (AMD EPYC).", "r²SCAN relaxation of the glass in our DFT code, 6 runs (109 atoms): 153 to 516 s each on 16 vCPUs (AMD EPYC, Intel Xeon).", "levels of the glass in our DFT code, once with HSE06 and twice with dielectric-dependent PBE0, 6 runs (109 atoms): 297 to 868 s each on 16 vCPUs (AMD EPYC, Intel Xeon)."]}